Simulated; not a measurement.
{"formula": "Fe3PtN", "space_group": "Pm-3m", "property": "Raman spectrum", "method": {"name": "harmonic modes at Γ, from force constants by displacements in r²SCAN", "program": "The DFT code, with our own scripts for the modes and their symmetries", "known_error": "In our tests on 8 metals, half of 23 measured Raman lines were met within 2.1%, but three were 13 to 15% off."}, "notes": ["Scattering by magnons is left out.", "The k-points can move a metal's low modes far: in our tests a denser mesh raised one by half in one metal, and made a large imaginary one real in another.", "The values leave out spin–orbit coupling.", "The remaining notes are on the crystal's structure and ground state.", "r²SCAN can give a metal moments that are too large, or that the real one lacks, and can choose the wrong order."], "values": {"lines_allowed_by_symmetry": 0, "strongest_line_cm-1": null, "strongest_line_percent_of_area": null, "strongest_line_efficiency_1e-9_per_cm_per_sr": 0, "total_efficiency_1e-9_per_cm_per_sr": 0, "lines": [], "optical_modes_by_where_symmetry_allows_them": {"infrared": "3T1u", "neither Raman nor infrared": "T2u"}}, "structure": {"cell": {"a": 3.847}, "sites": [["Fe", "3c", 0, 0.5, 0.5], ["Pt", "1a", 0, 0, 0], ["N", "1b", 0.5, 0.5, 0.5]], "relaxed_in": "r²SCAN", "starting_structure": "a calculated one from the Materials Project"}, "ground_state": {"method": "r²SCAN", "program": "dft", "energy_above_hull_meV_per_atom": 0, "magnetic_order": "ferromagnetic"}, "notes_on_the_results": {"notes": ["There is no first-order Raman line. Weaker scattering by pairs of phonons isn't calculated.", "A separate calculation of its harmonic spectrum, by frozen waves, found no imaginary mode at its own wavevectors."]}, "run_times": {"this_property": ["r²SCAN finite-difference Γ-point phonons with their ground state (5 atoms, 1,458 k-points, spin-polarised): 57 s on 16 vCPUs (AMD EPYC)."]}}